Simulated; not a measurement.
{"formula": "Ca2InN", "space_group": "Cmcm", "property": "Seebeck coefficient against doping and temperature", "of": {"carriers": "holes"}, "method": {"name": "Boltzmann equation at a constant relaxation time, on r²SCAN's bands with spin–orbit coupling", "program": "The DFT code and BoltzTraP2 26.3.1", "known_error": "In our tests on six undoped semimetals at 300 K, it had the wrong sign in four, and missed the measured coefficients by 9 to 177 μV/K. In later tests with the DFT code on ScAs and WSi₂, whose bands overlap by over 1 eV, it had the right signs, and missed their small coefficients by up to 7 μV/K. Our only test on a doped crystal whose bands overlap by over 0.1 eV in r²SCAN was Cu₃SbSe₄, which is really a semiconductor, and there it missed measured coefficients by up to 340 μV/K. Our checks add no k-points between the lines that a note describes, so a value can occasionally be off by several times what they show, above all where many bands cross near an edge, as in a supercell."}, "notes": ["Each mass is that of one parabolic band with as many holes and the same conductivity or Seebeck coefficient. Those are of the holes alone, and count the undoped crystal's own among them.", "While one sign of carrier conducts, the coefficient depends on how the relaxation time changes with energy, and not on its length. The second set of values has scattering in proportion to the density of states, which in doped crystals missed measurements by more, nearly always falling short, and sometimes had the wrong sign. Among undoped semimetals it had the measured sign in CoSi, NbP, NbAs, TaAs and ScAs, but on r²SCAN's bands not in Fe₂VAl.", "Doping only moves the Fermi level in the static crystal's bands, which is crude at 10²¹ per cm³. Phonon drag and polarons are left out, and whether the crystal can be so doped or so heated isn't calculated."], "caution": "Some of these results are doubtful; see the notes after them.", "values": {"net_doping_per_cm3": [1e+18, 1e+19, 1e+20, 1e+21], "seebeck_coefficient_microvolt_per_K": {"300 K": [12, 12, 12, 7], "600 K": [14, 14, 14, 11], "900 K": [11, 11, 11, 10]}, "seebeck_coefficient_with_scattering_by_density_of_states_microvolt_per_K": {"300 K": [0, 0, 0, 9], "600 K": [-17, -17, -15, -1], "900 K": [-32, -32, -30, -17]}, "seebeck_coefficient_by_axis_microvolt_per_K": {"a": {"300 K": [11, 11, 10, 2], "600 K": [13, 13, 12, 5], "900 K": [9, 9, 9, 5]}, "b": {"300 K": [40, 40, 39, 34], "600 K": [83, 83, 81, 68], "900 K": [113, 113, 110, 90]}, "c": {"300 K": [14, 14, 16, 16], "600 K": [12, 13, 14, 19], "900 K": [10, 10, 11, 16]}}, "conductivity_over_relaxation_time_1e18_per_ohm_m_s": {"300 K": [140, 140, 140, 160], "600 K": [140, 140, 140, 150], "900 K": [140, 140, 140, 150]}, "conductivity_over_relaxation_time_by_axis_1e18_per_ohm_m_s": {"a": {"300 K": [300, 300, 300, 320], "600 K": [290, 290, 290, 300], "900 K": [280, 280, 290, 300]}, "b": {"300 K": [5.7, 5.7, 5.9, 8.1], "600 K": [5.7, 5.8, 6.0, 8.5], "900 K": [5.9, 5.9, 6.2, 8.7]}, "c": {"300 K": [120, 120, 120, 150], "600 K": [130, 130, 130, 140], "900 K": [130, 130, 140, 140]}}, "undoped_seebeck_coefficient_microvolt_per_K": {"300 K": 12, "600 K": 14, "900 K": 11}, "undoped_seebeck_coefficient_with_scattering_by_density_of_states_microvolt_per_K": {"300 K": 0, "600 K": -17, "900 K": -32}, "undoped_seebeck_coefficient_by_axis_microvolt_per_K": {"a": {"300 K": 11, "600 K": 13, "900 K": 9}, "b": {"300 K": 40, "600 K": 83, "900 K": 113}, "c": {"300 K": 14, "600 K": 12, "900 K": 10}}, "undoped_conductivity_over_relaxation_time_1e18_per_ohm_m_s": {"300 K": 140, "600 K": 140, "900 K": 140}, "undoped_conductivity_over_relaxation_time_by_axis_1e18_per_ohm_m_s": {"a": {"300 K": 300, "600 K": 290, "900 K": 280}, "b": {"300 K": 5.7, "600 K": 5.7, "900 K": 5.9}, "c": {"300 K": 120, "600 K": 130, "900 K": 130}}, "undoped_carriers_of_each_sign_per_cm3": {"300 K": 1.2e+21, "600 K": 1.2e+21, "900 K": 1.3e+21}, "fermi_level_below_the_valence_band_top_eV": {"300 K": [0.39, 0.39, 0.4, 0.46], "600 K": [0.38, 0.38, 0.39, 0.46], "900 K": [0.37, 0.38, 0.38, 0.46]}, "conductivity_mass_in_electron_masses": {"300 K": [0.4, 0.4, 0.41, 0.47], "600 K": [0.43, 0.43, 0.44, 0.5], "900 K": [0.47, 0.47, 0.47, 0.54]}, "seebeck_mass_in_electron_masses": {"300 K": [1.4, 1.4, 1.4, 1.1], "600 K": [1.2, 1.2, 1.2, 1.1], "900 K": [1.1, 1.1, 1.1, 1.0]}, "highest_power_factor_over_relaxation_time_1e10_W_per_m_K2_s": {"300 K": 2.1, "600 K": 2.7, "900 K": 1.9}, "doping_at_that_power_factor_per_cm3": {"300 K": 1e+17, "600 K": 2e+20, "900 K": 5e+20}, "seebeck_coefficient_at_that_power_factor_microvolt_per_K": {"300 K": 12, "600 K": 14, "900 K": 11}, "overlap_of_these_bands_eV": 0.71}, "structure": {"cell": {"a": 3.484, "b": 20.298, "c": 4.972}, "sites": [["Ca", "4c", 0, 0.1217, 0.25], ["Ca", "4c", 0, 0.281, 0.25], ["In", "4c", 0, 0.4617, 0.25], ["N", "4c", 0, 0.6995, 0.25]], "relaxed_in": "r²SCAN", "starting_structure": "a measured one from the Crystallography Open Database"}, "ground_state": {"method": "r²SCAN", "program": "dft", "energy_above_hull_meV_per_atom": 0, "magnetic_order": "none"}, "notes_on_the_results": {"notes": ["The undoped crystal's own electrons and holes change the coefficient by 10 μV/K or more up to 10²¹ per cm³ at 300 K, up to 10²¹ at 600 K and up to 10²¹ at 900 K, and the second set's often at heavier doping and lower temperature too. Those values hang on the overlap, and on giving electrons and holes the same relaxation time. r²SCAN can close a real gap. HSE06 gives these bands no gap.", "The bands have an overlap of 0.71 eV, against an overlap of 0.80 eV without spin–orbit coupling. A narrow gap or an overlap can change much with the method, and these results with it.", "Within 0.3 eV of their top, the valence bands have maxima at a point near k = (0.41, 1, 0) (2 valleys) and at a point near k = (0.22, 1, 0) (2 valleys, 0.20 eV lower). Here k is in the reciprocal axes of the conventional cell. Valleys with a barrier of under 15 meV between them count as one. Where two bands cross, the interpolation can make the crossing look like a valley.", "The sums count the calculated bands' states within 1.2 eV of the band edges, with BoltzTraP2's limit on the Fermi function's argument (fd._FD_XMAX) set to 60. For the second set, our script finds the mean squared velocity at each energy in bins of 0.005 meV, on up to eight randomly shifted k-meshes.", "BoltzTraP2 interpolated the bands from 1,041 k-points that symmetry leaves distinct, and misses further points in and around the overlap by about 5 meV. The crystal's lattice planes lie up to 10.1 Å apart, so each k-point near a band edge was put on a line of 16 across the zone, at right angles to those planes. As a check, the sums were repeated with lines of half as many, and with a Fourier series that is smoother from one line to the next, and on a coarser mesh of the interpolated bands, each time with other random shifts. That changes the given tables of Seebeck coefficients and conductivities by 1% or less, with a coefficient's size taken as at least 86 μV/K and at most 500.", "If the real crystal has a gap, even HSE06 may leave it too narrow or closed, since the structure was relaxed without one, which can move the bonds that set it.", "The undoped values hang on the overlap, and the coefficient above all on the assumption that electrons and holes have the same relaxation time. At 600 and 900 K the two sets disagree even in its sign, so the bands alone don't settle it.", "The values without an axis are for grains of all orientations side by side. It can conduct under 5% as well along b as it does at best, so the coefficient there is of little use, and a few carriers of the other sign can set it.", "The highest power factor is sought among the dopings of 10¹⁷ to 10²¹ per cm³ that give the coefficient the carriers' own sign, and leave the Fermi level within 0.5 eV of the overlap. At 300 K it is still rising at one of those limits. At 300, 600 and 900 K its coefficient is under 100 μV/K in size, so the carriers' own conduction of heat would leave a poor thermoelectric."]}, "run_times": {"this_property": ["r²SCAN+SOC single point with band energies, 6 runs (8 atoms, 336 k-points): from 18 s (bands at 29 k-points) to 1.7 min (bands at 221 k-points) on 16 vCPUs, summing to 5.3 min.", "BoltzTraP2, band interpolation and Boltzmann transport, 4 runs (8 atoms, 9 bands): from 56 s to 95 s (both of those: 1,041 irreducible k-points) on 4 vCPUs, summing to 5.1 min.", "BoltzTraP2, band interpolation and search for valleys (8 atoms, 9 bands, 605 irreducible k-points): 29 s on 4 vCPUs (Intel Xeon).", "Together these used 1.8 vCPU-hours."]}}